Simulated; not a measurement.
{"formula": "Na2Ti3O7", "space_group": "P2_1/m", "property": "relaxed structure and formation energy", "method": {"name": "r²SCAN", "program": "dft", "known_error": "On oxides and halides in our tests, it missed measured formation enthalpies by 0.07 eV per atom and volumes by 1% on average. Its competing phases and elements may have used any of our builds. Put on one zero, their energies agreed within 0.13 meV per atom in nine of ten, but about one magnetic run in fifty ended in another state."}, "notes": ["The hull is built from a list of measured and predicted phases of these elements, in the same method. Most of those were relaxed by a learned potential and then loosely by DFT, which in a few left the potential's cell as it was.", "In our tests the cohesive energies of 22 transition metals missed by 0.4 eV per atom on average, and a compound carries its elements' errors in proportion.", "A label such as Na1 counts that element's sites, in the structure's order.", "The formation energy is relative to bcc Na, ω-Ti (lower in r²SCAN than its usual form) and O₂ molecules.", "Our list of phases has no other structure of this formula, so none was compared.", "In a wide-gap oxide of Ti, V, Nb, Ta, Mo or W, the gap in r²SCAN is typically 0 to 15% below the measured edge of absorption, by our tests."], "structure": {"cell": {"a": 8.553, "b": 3.785, "c": 9.135, "beta": 101.77}, "sites": [["Na", "2e", -0.001, 0.25, 0.1583], ["Na", "2e", 0.1818, 0.25, 0.5872], ["Ti", "2e", 0.5309, 0.25, 0.28], ["Ti", "2e", 0.6474, 0.25, 0.9851], ["Ti", "2e", 0.7496, 0.25, 0.676], ["O", "2e", 0.3034, 0.25, 0.3169], ["O", "2e", 0.415, 0.25, 0.0436], ["O", "2e", 0.5152, 0.25, 0.7534], ["O", "2e", 0.6497, 0.25, 0.4625], ["O", "2e", 0.7188, 0.25, 0.1878], ["O", "2e", 0.8255, 0.25, 0.909], ["O", "2e", 0.9446, 0.25, 0.6536]], "relaxed_in": "r²SCAN", "before_relaxation": {"source": "a measured one from the Crystallography Open Database", "space_group": "P2_1/m", "cell": {"a": 8.571, "b": 3.804, "c": 9.135, "beta": 101.57}, "sites": [["Na", "2e", 0.008, 0.25, 0.154], ["Na", "2e", 0.182, 0.25, 0.595], ["Ti", "2e", 0.5278, 0.25, 0.2806], ["Ti", "2e", 0.642, 0.25, 0.9811], ["Ti", "2e", 0.7467, 0.25, 0.673], ["O", "2e", 0.291, 0.25, 0.313], ["O", "2e", 0.405, 0.25, 0.031], ["O", "2e", 0.497, 0.25, 0.745], ["O", "2e", 0.64, 0.25, 0.473], ["O", "2e", 0.721, 0.25, 0.195], ["O", "2e", 0.814, 0.25, 0.885], ["O", "2e", 0.938, 0.25, 0.645]]}}, "values": {"formation_energy_eV_per_atom": -3.019, "energy_above_hull_meV_per_atom": 8, "cohesive_energy_eV_per_atom": 6.03, "band_gap_eV": 3.57, "gap_is_direct": false, "least_direct_gap_eV": 3.58, "density_g_per_cm3": 3.46, "volume_Å3_per_atom": 12.06, "magnetic_order": "none", "dimensions_of_bonding": 3, "is_polar": false, "nearest_neighbours_Å": {"Ti–O": 1.72, "Na–O": 2.23}, "neighbours": {"Na1": "7 O at 2.45 to 2.71 Å", "Na2": "9 O (3 at 2.23 to 2.48 and 6 at 2.80 to 2.94 Å)", "Ti1 and Ti2": "6 O at 1.77 to 2.19 Å [TiO₆ octahedron, uneven bonds, angles 78 to 105°]", "Ti3": "6 O (1 at 1.72 and 5 at 1.95 to 2.26 Å) [TiO₆ octahedron, uneven bonds, angles 76 to 104°]", "O1": "3 Ti (2 at 1.95 and 1 at 2.04 Å) and 2 Na at 2.71 and 2.87 Å", "O2": "4 Ti (2 at 1.97, 1 at 2.16 and 1 at 2.18 Å)", "O3": "4 Ti (2 at 1.94, 1 at 2.19 and 1 at 2.26 Å, the nearest two 153° apart)", "O4": "2 Ti at 1.77 and 1.96 Å (171° apart) and 2 Na at 2.48 Å", "O5": "2 Ti at 1.83 and 1.96 Å (108° apart) and 3 Na (1 at 2.47 and 2 at 2.80 Å)", "O6": "2 Ti at 1.80 and 2.09 Å (106° apart) and 3 Na (1 at 2.45 and 2 at 2.57 Å)", "O7": "1 Ti at 1.72 Å and 5 Na (1 at 2.23, 2 at 2.54 and 2 at 2.94 Å)"}, "shortest_distances_of_other_pairs_Å": {"Na–Ti": 3.03, "Ti–Ti": 3.06, "Na–Na": 3.46}, "lowest_mixture_of_other_formulas": [{"formula": "Na4Ti5O12", "space_group": "P-3", "share_of_atoms": 0.75, "formation_energy_eV_per_atom": -2.984, "structure_is_from": "the Materials Project"}, {"formula": "Na2Ti6O13", "space_group": "C2/m", "share_of_atoms": 0.25, "formation_energy_eV_per_atom": -3.157, "structure_is_from": "the Materials Project"}], "energy_above_that_mixture_meV_per_atom": 8}, "measured": ["Measured at an unlisted temperature: a = 8.571 Å, b = 3.804 Å, c = 9.135 Å and β = 101.57° (Andersson and Wadsley, Acta Crystallographica 14, 1245, 1961; COD 2310331). The relaxed volume is 0.8% smaller. In the measured cell, the relaxed fractional coordinates put every atom within 0.23 Å of its measured place. One Ti atom's 5 nearest O in the measured crystal lie at a mean of 1.87 Å, and in the relaxed one the same atoms lie at a mean of 1.94 Å. Either the calculation or the measurement may be at fault, since published coordinates are often much less sure than the cell.", "The measured enthalpy of formation is −3.007 eV per atom, at 298 K, by hydrofluoric acid solution calorimetry, taken here to be of the form with space group P2_1/m (Bennington and Brown, Bureau of Mines Report of Investigations 7778, 1973).", "The measured heat capacity is 19.17 J/(K·mol of atoms), at 300 K, from measured enthalpy increments (assessed by Bennington and Brown, Bureau of Mines Report of Investigations 7778, 1973).", "The measured standard entropy is 19.49 J/(K·mol of atoms), at 298 K, from low-temperature heat capacities (quoted by Bennington and Brown, Bureau of Mines Report of Investigations 7778, 1973).", "A measured enthalpy of formation is usually for about 298 K, and from the elements in their standard states. It includes zero-point motion and the heat that the compound and its elements take up from 0 K, which a calculated formation energy leaves out.", "Measured: density 3.507 g/cm³.", "Measured: formation enthalpy -3482 kJ/mol (298 K, Kubaschewski's thermochemical tables).", "Measured: formation enthalpy -3.007 eV/atom (298 K, Kubaschewski's thermochemical tables).", "Measured: optical gap 3.7 eV (pristine, undoped, UV-vis diffuse reflectance).", "Measured: volume 12.16 Å³/atom (diffraction)."], "notes_on_the_results": {"notes": ["DFT reaches this structure both by itself and after a learned potential has taken the relaxation's first steps. No distortion of lower symmetry was looked for, except any that an order of spins or orbitals brings, so the crystal may be unstable against one.", "Through its 7 O, Na1 shares faces with 1 Na and 2 Ti, edges with 6 Na and 1 Ti, and corners with 2 Na and 5 Ti. Through its 9 O, Na2 shares faces with 3 Na and 4 Ti, edges with 4 Na, and corners with 2 Na and 6 Ti. Through its 6 O, Ti1 shares faces with 2 Na, edges with 5 Ti, and corners with 3 Na and 3 Ti (Ti–O–Ti 153 to 171°). Through its 6 O, Ti2 shares edges with 1 Na and 6 Ti, and corners with 5 Na and 2 Ti (Ti–O–Ti 148°). Through its 6 O, Ti3 shares faces with 4 Na, edges with 3 Ti, and corners with 3 Na and 3 Ti (Ti–O–Ti 152 to 171°).", "The relaxed crystal is itself among the listed phases, one from the Materials Project, and the Materials Project or the COD lists a sample in its space group.", "No moments survive from a start with parallel spins.", "The band gap is indirect, from Γ to the zone-boundary point k = (0, 0, 0.5). The least direct gap lies at Γ. Here k is in the reciprocal axes of the conventional cell."]}, "run_times": {"relaxation_and_ground_state": ["The learned potential PET-MAD, first guess at the structure, which DFT may not use (24 atoms): 17 s on 4 vCPUs (Intel Xeon).", "r²SCAN single point, 2 runs (24 atoms): 24 s (36 k-points, spin-polarised) and 43 s (150 k-points) on 4 vCPUs (Intel Xeon).", "r²SCAN single point (24 atoms, 36 k-points, spin-polarised): 6 s on 16 vCPUs (AMD EPYC).", "r²SCAN relaxation, 2 runs (24 atoms): 14 s (36 k-points, 6 steps) and 29 s (30 k-points, 7 steps) on 4 vCPUs.", "r²SCAN single point with band energies, 2 runs (24 atoms, 36 k-points): 9 s (bands at 36 k-points) and 12 s (bands at 93 k-points) on 16 vCPUs (AMD EPYC).", "Together these used 16 vCPU-minutes."]}}